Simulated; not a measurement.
{"formula": "BaSrSiS4", "space_group": "P2_1/m", "property": "phonon spectrum", "method": {"name": "harmonic phonons by finite displacements in r²SCAN+rVV10", "program": "The DFT code for the forces and phonopy 4.13 for the interpolation, with our own scripts for the force constants and sums", "known_error": "In our tests of r²SCAN on insulators without moments, the highest optical frequency at Γ, without any longitudinal shift, was typically 1.3% from the measured one (91 crystals) and the entropy at 298 K 1.2% (62), with nine in ten within about 6 and 4%, but one soft polar mode was 30% too low."}, "notes": ["The force constants are from frozen waves at 8 distinct wavevectors, on a superlattice that is at least 13 Å across.", "The LO–TO splitting is from Born charges and ε∞ found by perturbation theory with r²SCAN.", "The optical frequencies at Γ are without the shift of the longitudinal modes.", "The sums over the modes are given whether or not the crystal survives to each temperature, and leave out anharmonicity and thermal expansion.", "An instability between the calculated wavevectors could be missed, as could a weak one to a uniform strain.", "The Debye temperature is that of a Debye spectrum with the same mean frequency, and can lie far from the usual one, which rests on the sound waves.", "The dispersion's lines are in the reciprocal axes of the conventional cell, and run from Γ up to the wave that doubles the primitive cell. A point with * is interpolated, which is least sure for the lowest branches, and can make a real mode imaginary. At ζ = 0 the longitudinal modes have their shift for that direction.", "Wavevectors q are in the reciprocal axes of the conventional cell.", "The remaining notes are on the crystal's structure and ground state.", "The gap in r²SCAN+rVV10 is typically 20 to 30% too narrow, by our tests."], "structure": {"cell": {"a": 6.552, "b": 6.684, "c": 8.597, "beta": 108.87}, "sites": [["Ba", "2e", 0.2116, 0.25, 0.4226], ["Sr", "2e", 0.283, 0.25, 0.9544], ["Si", "2e", 0.7088, 0.25, 0.7994], ["S", "2e", 0.8799, 0.25, 0.0546], ["S", "2e", 0.908, 0.25, 0.6467], ["S", "4f", 0.5006, 0.4998, 0.2562]], "relaxed_in": "r²SCAN+rVV10", "starting_structure": "a calculated one from the Alexandria database"}, "values": {"has_imaginary_modes": false, "highest_frequency_cm-1": 575, "optical_frequencies_at_gamma_cm-1": [25, 57, 60, 71, 78, 84, 85, 95, 106, 108, 119, 123, 124, 144, 146, 156, 156, 158, 160, 164, 164, 193, 208, 215, 221, 228, 231, 268, 275, 283, 289, 408, 408, 523, 523, 525, 528, 536, 546], "highest_longitudinal_frequency_at_gamma_cm-1": 575, "frequencies_at_zone_boundary_cm-1": {"q = (1/2, 0, 0)": [19, 32, 65, 66, 66, 69, 72, 79, 81, 81, 93, 99, 104, 120, 122, 123, 140, 143, 153, 154, 154, 163, 171, 181, 195, 207, 221, 225, 228, 232, 266, 277, 280, 292, 408, 411, 524, 525, 526, 529, 548, 562], "q = (1/2, 0, 1/2)": [25, 28, 41, 45, 56, 64, 78, 80, 81, 95, 99, 100, 103, 116, 119, 122, 140, 154, 155, 156, 158, 161, 163, 181, 200, 201, 216, 223, 229, 231, 273, 274, 285, 288, 407, 409, 524, 525, 525, 529, 552, 559], "q = (0, 0, 1/2)": [29, 48, 49, 52, 54, 67, 74, 78, 85, 86, 96, 99, 103, 107, 122, 125, 142, 145, 157, 159, 160, 164, 170, 181, 200, 201, 218, 220, 228, 231, 272, 275, 286, 286, 408, 409, 522, 524, 529, 529, 539, 572], "q = (0, 1/2, 0)": [45, 45, 60, 60, 67, 67, 74, 74, 85, 85, 108, 108, 113, 113, 128, 128, 142, 142, 151, 151, 160, 160, 192, 192, 212, 212, 213, 213, 246, 246, 268, 268, 275, 275, 404, 404, 522, 522, 527, 527, 550, 550], "q = (1/2, 1/2, 0)": [51, 51, 63, 63, 72, 72, 78, 78, 87, 87, 104, 104, 112, 112, 122, 122, 139, 139, 153, 153, 167, 167, 191, 191, 211, 211, 217, 217, 240, 240, 269, 269, 274, 274, 404, 404, 526, 526, 537, 537, 541, 541], "q = (0, 1/2, 1/2)": [51, 51, 63, 63, 68, 68, 78, 78, 93, 93, 99, 99, 113, 113, 128, 128, 139, 139, 153, 153, 161, 161, 189, 189, 215, 215, 216, 216, 242, 242, 268, 268, 272, 272, 404, 404, 520, 520, 526, 526, 555, 555], "q = (1/2, 1/2, 1/2)": [54, 54, 62, 62, 74, 74, 81, 81, 85, 85, 97, 97, 110, 110, 121, 121, 143, 143, 153, 153, 166, 166, 191, 191, 211, 211, 216, 216, 240, 240, 269, 269, 275, 275, 403, 403, 529, 529, 533, 533, 542, 542]}, "dispersion_cm-1": {"(ζ, 0, 0)": {"ζ = 0": [0, 0, 0, 25, 57, 60, 71, 82, 84, 85, 95, 106, 108, 119, 123, 124, 146, 154, 156, 158, 160, 163, 164, 189, 193, 208, 215, 222, 228, 231, 268, 275, 283, 297, 408, 410, 523, 523, 525, 530, 536, 571], "ζ = 1/4*": [17, 25, 41, 46, 61, 65, 72, 80, 81, 84, 97, 102, 107, 120, 123, 126, 140, 149, 154, 154, 162, 162, 168, 184, 193, 207, 220, 223, 228, 231, 266, 276, 281, 295, 408, 410, 523, 524, 525, 530, 541, 567], "ζ = 1/2": [19, 32, 65, 66, 66, 69, 72, 79, 81, 81, 93, 99, 104, 120, 122, 123, 140, 143, 153, 154, 154, 163, 171, 181, 195, 207, 221, 225, 228, 232, 266, 277, 280, 292, 408, 411, 524, 525, 526, 529, 548, 562]}, "(0, ζ, 0)": {"ζ = 0": [0, 0, 0, 57, 59, 60, 78, 84, 85, 85, 95, 106, 108, 123, 124, 124, 144, 146, 156, 156, 158, 164, 164, 177, 193, 208, 215, 221, 231, 242, 268, 275, 283, 289, 408, 408, 523, 525, 528, 536, 546, 549], "ζ = 1/4*": [22, 32, 47, 60, 61, 69, 75, 76, 86, 89, 96, 106, 113, 120, 125, 127, 142, 145, 153, 155, 159, 163, 174, 185, 201, 211, 214, 216, 238, 244, 268, 272, 280, 282, 405, 406, 523, 524, 528, 532, 546, 550], "ζ = 1/2": [45, 45, 60, 60, 67, 67, 74, 74, 85, 85, 108, 108, 113, 113, 128, 128, 142, 142, 151, 151, 160, 160, 192, 192, 212, 212, 213, 213, 246, 246, 268, 268, 275, 275, 404, 404, 522, 522, 527, 527, 550, 550]}, "(0, 0, ζ)": {"ζ = 0": [0, 0, 0, 25, 57, 60, 71, 80, 84, 85, 95, 106, 108, 119, 124, 130, 146, 146, 156, 158, 160, 162, 164, 192, 193, 208, 215, 222, 228, 231, 272, 275, 283, 292, 408, 408, 523, 523, 525, 536, 537, 573], "ζ = 1/4*": [25, 27, 28, 48, 61, 65, 66, 74, 81, 88, 95, 105, 106, 119, 121, 125, 143, 146, 157, 160, 160, 163, 167, 187, 195, 206, 216, 221, 228, 231, 272, 275, 284, 290, 408, 409, 523, 525, 525, 533, 538, 572], "ζ = 1/2": [29, 48, 49, 52, 54, 67, 74, 78, 85, 86, 96, 99, 103, 107, 122, 125, 142, 145, 157, 159, 160, 164, 170, 181, 200, 201, 218, 220, 228, 231, 272, 275, 286, 286, 408, 409, 522, 524, 529, 529, 539, 572]}}, "density_of_states": {"bin_width_cm-1": 40, "percent_of_modes": [2, 16, 15, 15, 10, 12, 8, 2, 0, 0, 5, 0, 0, 13, 1]}, "mean_frequency_cm-1": 215, "mean_frequency_by_element_cm-1": {"Ba": 81, "Sr": 108, "Si": 403, "S": 229}, "debye_temperature_of_the_mean_frequency_K": 413, "widest_gap_cm-1": 107, "branch_groups": [{"branches": 16, "range_cm-1": [0, 130], "kinetic_energy_percent": {"Ba": 35, "S": 35, "Sr": 27}}, {"branches": 14, "range_cm-1": [138, 246], "kinetic_energy_percent": {"S": 77, "Sr": 12}}, {"branches": 4, "range_cm-1": [266, 298], "kinetic_energy_percent": {"S": 88, "Si": 11}}, {"branches": 2, "range_cm-1": [403, 411], "kinetic_energy_percent": {"S": 99}}, {"branches": 6, "range_cm-1": [518, 575], "kinetic_energy_percent": {"Si": 64, "S": 36}}], "zero_point_energy_meV_per_atom": 40.1, "vibrational_free_energy_meV_per_atom": {"50 K": 39, "100 K": 35, "200 K": 16, "298 K": -12, "600 K": -141, "1000 K": -369}, "vibrational_entropy_J_per_K_mol_atoms": {"50 K": 4.3, "100 K": 11.8, "200 K": 23.6, "298 K": 32.1, "600 K": 48.4, "1000 K": 60.9}, "isochoric_heat_capacity_J_per_K_mol_atoms": {"50 K": 7.4, "100 K": 14.1, "200 K": 19.9, "298 K": 22.2, "600 K": 24.1, "1000 K": 24.6}, "isochoric_specific_heat_at_298_K_J_per_g_K": 0.407, "mean_on_site_force_constant_N_per_m": {"Ba": 63, "Sr": 74, "Si": 322, "S": 131}, "rms_displacement_along_one_axis_at_298_K_Å": {"Ba": 0.116, "Sr": 0.128, "Si": 0.102, "S": 0.127}, "rms_displacement_along_one_axis_at_0_K_Å": {"Ba": 0.042, "Sr": 0.048, "Si": 0.049, "S": 0.058}, "rms_displacement_by_axis_at_298_K_Å": {"Ba": {"a": 0.125, "b": 0.118, "c": 0.098}, "Sr": {"a": 0.116, "b": 0.159, "c": 0.099}, "Si": {"a": 0.101, "b": 0.105, "c": 0.097}, "S": {"a": 0.121, "b": 0.145, "c": 0.111}}}, "ground_state": {"method": "r²SCAN+rVV10", "program": "dft", "energy_above_hull_meV_per_atom": 0, "magnetic_order": "none"}, "notes_on_the_results": {"notes": ["The zone's boundary is listed only where a wave doubles the cell. The softest mode there has 63% of its kinetic energy on S, 21% on Sr and 13% on Ba, and moves the atoms mostly along b. S moves furthest."]}, "run_times": {"this_property": ["r²SCAN+rVV10 single point (14 atoms, 48 k-points): 17 s on 4 vCPUs (AMD EPYC).", "r²SCAN+rVV10 single point, 109 runs: from 6 s (14 atoms, 48 k-points) to 23 s (28 atoms, 24 k-points) on 16 vCPUs (AMD EPYC), summing to 29 min.", "r²SCAN DFPT permittivity and Born charges with their ground state (14 atoms, 24 k-points, 72-point k-mesh for the density and further k-points of its own for the field's response): 44 s on 16 vCPUs (AMD EPYC).", "phonopy, phonon spectrum and thermal properties from given force constants (14 atoms): 3 s on 4 vCPUs (AMD EPYC).", "phonopy, phonon density of states from given force constants (14 atoms): 2 s on 4 vCPUs (AMD EPYC).", "phonopy, phonon dispersion from given force constants (14 atoms): 1 s on 4 vCPUs (AMD EPYC).", "Together these used 8.0 vCPU-hours."]}}